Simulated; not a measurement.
{"formula": "Eu2PI", "space_group": "R-3m", "property": "surface energy and work function", "of": {"face": "(1 0 -1 1)", "terminations": ["I, with Eu at 0.87 Å beneath it as cut", "Eu, with P at 0.99 Å beneath it as cut"]}, "method": {"name": "r²SCAN+rVV10 on a slab", "program": "dft", "known_error": "In our r²SCAN tests on four faces of Fe and Ni, work functions were 0.25 to 1.0 eV too low, and Fe's mean surface energy matched measurement; other magnets' are untested."}, "notes": ["The slab was started in the crystal's magnetic order, and no other was tried at the face.", "The surface stress is rough: in our test on one face of a metal, it went from 0.8 to 1.9 N/m with the mesh and the thickness.", "The moments are sizes, for each element's outermost atoms, however deep those lie. Each is within a sphere whose radius is about 0.4 of its atom's shortest bond, so a change in that bond at the face changes the value by that alone.", "The cut breaks 9.0 Eu–I (3.38 Å) and 6.0 Eu–P (2.93 Å) bonds per nm², for the two new faces together.", "The slab's two sides differ, so its energy and stress are their means, and any pair of numbers is in the order of the terminations.", "The slab is bare and stoichiometric. A learned potential (PET-OMat) chose its cut and starting positions, from which r²SCAN+rVV10 relaxed it, with its middle held. A reconstruction may have been missed, and no other thickness was tried.", "The values leave out spin–orbit coupling.", "The remaining notes are on the crystal's structure and ground state.", "r²SCAN can make the volume of a compound of divalent Eu 5% too small."], "caution": "The crystal's structure or ground state is in some doubt; see the notes after the results.", "values": {"mean_surface_energy_J_per_m2": 0.84, "work_function_eV": [3.55, 2.56], "mean_tensile_surface_stress_averaged_over_directions_N_per_m": 0.3, "outer_atoms_move_out_from_slab_middle_A": [{"I": 0.01}, {"Eu": -0.08}], "moment_within_spheres_of_topmost_atoms_μB": [{"Eu": 6.79}, {"Eu": 6.87}], "their_moment_within_spheres_in_the_crystal_μB": [{"Eu": 6.8}, {"Eu": 6.8}]}, "structure": {"cell": {"a": 4.354, "c": 22.654}, "sites": [["Eu", "6c", 0, 0, 0.2666], ["P", "3a", 0, 0, 0], ["I", "3b", 0, 0, 0.5]], "relaxed_in": "r²SCAN+rVV10", "starting_structure": "a measured one from the Crystallography Open Database", "slab": {"atoms": 12, "thickness_A": 11.2, "surface_cell": {"a": 4.35, "b": 7.96, "gamma": 105.9}}}, "ground_state": {"method": "r²SCAN+rVV10", "program": "dft", "energy_above_hull_meV_per_atom": 0, "magnetic_order": "ferromagnetic", "kind_of_order_is_decided_in_this_method": false}, "notes_on_the_results": {"notes": ["Another cut of this face gives 0.79 J/m².", "The remaining notes are on the crystal's structure and ground state.", "Its volume ends 6% smaller than in the measured structure from which it began, which is beyond the usual error.", "The magnetic order is undecided, since the lowest states are too close to rank with confidence.", "r²SCAN puts europium's filled 4f states too high, which often closes a gap, and then makes its magnetic order unreliable. In that functional the crystal's electrons nearly fill whole bands, so the real one may well be a semiconductor.", "Spin–orbit coupling takes the ground state's density of states at the Fermi level from 0.41 to 0.97 per eV per atom. So large a change may come from a sharp peak, and is then unreliable.", "r²SCAN+rVV10 can choose the wrong magnetic order in a metal."]}, "run_times": {"this_property": ["The learned potential PET-OMat, first guess at the structure, which DFT may not use (4 atoms): 11 s on 4 vCPUs (AMD EPYC).", "The learned potential PET-OMat, screening and relaxations of candidate slabs, 3 runs (at most 96 atoms): from 32 s (1 face) to 1.8 min (13 faces) on 16 vCPUs (AMD EPYC), summing to 3.0 min.", "r²SCAN+rVV10 relaxation in a fixed cell, 4 runs (spin-polarised, cell with vacuum): from 49 s (16 atoms, 36 k-points, 4 steps) to 2.4 min (24 atoms, 25 k-points, 5 steps) on 16 vCPUs (AMD EPYC), summing to 6.0 min.", "r²SCAN+rVV10 single point, 8 runs (spin-polarised): from 48 s (4 atoms, 1,638 k-points) to 3.0 min (24 atoms, 49 k-points, cell with vacuum) on 16 vCPUs (AMD EPYC), summing to 11 min.", "Together these used 5.3 vCPU-hours.", "These runs were for 4 cuts of its faces together."]}}